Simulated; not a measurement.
{"formula": "Cs2RbEuF6", "space_group": "P2_1/c", "property": "orbital make-up of the electronic states", "method": {"name": "r²SCAN, with Löwdin's projections of the states", "program": "our DFT code", "known_error": "In our tests on 61 crystals, our DFT code and VASP agreed within 0.05 eV on a centre and 1 point on a share nine times in ten, but another choice of orbitals often changes a share by 10 to 60% of itself, and typically moves a centre by 0.1 eV, or by 0.3 for an early metal's d and 0.7 for a metal's p."}, "notes": ["Our DFT code projects the states on free atoms' orbitals, made orthogonal by Löwdin's method, and our own script averages over energy, so counts and shares are approximate.", "A shell's centre is the mean energy of the middle 80% of its filled states, over all its element's atoms, and its marks are the means around their 10% and 90% points. Its count includes its share of the bonds, so a formally empty shell has one too.", "What a shell has below the lowest energy that is counted, as in the 2s bands of N, O and F, is left out, so its count can be short.", "Energies are from the valence-band top, and states are counted down to −12 eV, or −17 for Cs 5p and Rb 4p. A shell may have gaps between its marks, so its centre is a mean and needn't be a level. Weight in a distant band can pull a mark far out, and the centre too.", "The shares of the highest filled and the lowest empty state are means over any states that are degenerate with them. Those within 0.3 eV can differ, since a flatter band nearby can outweigh that state.", "The rest of the states lies in shells that aren't named, such as most elements' outer s, or in no orbital, as between the atoms. Most metals' empty p shells aren't projected on, so their neighbours' counts and shares take in part of that weight.", "The empty d shell of Cs isn't projected on, so the other atoms' shares take in part of that weight.", "The d shell of Eu is wide enough to take in part of the neighbours' states, so its weight in the filled states can be too high.", "These states are calculated without spin–orbit coupling, which would split Cs 5p, Eu 4f and Rb 4p.", "The remaining notes are on the crystal's structure and ground state.", "r²SCAN puts Eu's filled 4f levels too high, which narrows the gap of a compound of divalent Eu or closes it, and its volume can be 5% too small. It also binds trivalent Eu too weakly, by about 0.6 eV for each Eu atom beyond its usual error, in our test against measurement.", "Beside the open 4f shell of trivalent Ce, Eu or Yb, the gap in r²SCAN usually opens at the 4f levels, and was 4 to 8 times too narrow in our tests on five oxides.", "r²SCAN can choose the wrong magnetic order, or give one to a crystal that really has none."], "caution": "The crystal's structure or ground state is in some doubt; see the notes after the results.", "values": {"filled_shells": {"Cs 5p": {"electrons_per_atom": 5.9, "centre_eV": -6.44, "lower_mark_eV": -6.6, "upper_mark_eV": -5.8}, "Rb 4p": {"electrons_per_atom": 6.0, "centre_eV": -8.46, "lower_mark_eV": -8.5, "upper_mark_eV": -8.2}, "Eu 5d": {"electrons_per_atom": 1.0, "centre_eV": -3.07, "lower_mark_eV": -5.2, "upper_mark_eV": -2.7}, "Eu 4f": {"electrons_per_atom": 6.1, "centre_eV": -0.61, "lower_mark_eV": -2.1, "upper_mark_eV": 0.0}, "F 2p": {"electrons_per_atom": 5.7, "centre_eV": -2.49, "lower_mark_eV": -3.2, "upper_mark_eV": -2.1}}, "shares_within_0.3_eV_of_the_valence_band_top_percent": {"Eu 4f": 90, "F 2p": 9, "the rest": 1}, "shares_within_0.3_eV_of_the_conduction_band_bottom_percent": {"Eu 4f": 91, "F 2p": 8, "the rest": 1}, "shares_of_the_highest_filled_state_percent": {"Eu 4f": 87, "F 2p": 11, "the rest": 1}, "shares_of_the_lowest_empty_state_percent": {"Eu 4f": 91, "F 2p": 7, "the rest": 1}, "other_spins_edge_below_the_valence_band_top_eV": 1.98, "other_spins_edge_above_the_conduction_band_bottom_eV": 3.73, "top_and_bottom_have_opposite_spins": false}, "structure": {"cell": {"a": 6.872, "b": 6.91, "c": 11.859, "beta": 125.57}, "sites": [["Cs", "4e", 0.259, 0.0319, 0.7492], ["Rb", "2a", 0, 0, 0], ["Eu", "2d", 0.5, 0, 0.5], ["F", "4e", 0.1963, 0.0345, 0.2773], ["F", "4e", 0.2864, 0.6927, 0.0406], ["F", "4e", 0.3557, 0.2474, 0.0475]], "relaxed_in": "r²SCAN", "starting_structure": "a guess, made by putting other elements into another crystal's structure, and relaxing or resizing it with learned potentials"}, "ground_state": {"method": "r²SCAN", "program": "our DFT code", "energy_above_hull_meV_per_atom": 0, "magnetic_order": "ferromagnetic", "kind_of_order_is_decided_in_this_method": false}, "notes_on_the_results": {"notes": ["The highest energy at which Cs 5p holds most of the states is −6.33 eV, and the next band begins 2.95 eV above that. The highest energy at which Rb 4p holds most of the states is −8.43 eV, and the next band begins 1.75 eV above that.", "The remaining notes are on the crystal's structure and ground state.", "Learned potentials relaxed some other structures of this formula and put them higher, and DFT didn't calculate them, so one may still be lower.", "Its Eu has a moment of about 6 μB, which marks it as trivalent, or nearly so. The real trivalent ion has no moment in its ground state, since its orbital moment, which is left out here, cancels its spin. r²SCAN also puts its one empty majority-spin 4f level at or just above the Fermi level, which closes any real gap or makes it far too narrow.", "The magnetic order is undecided, since the lowest states are too close to rank with confidence."]}, "run_times": {"this_property": ["Our DFT code, r²SCAN single point with density of states (20 atoms, 75 k-points, 384-point k-mesh for the density of states, spin-polarised): 1.7 min on 16 vCPUs (AMD EPYC)."]}}